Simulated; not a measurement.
{"material": "amorphous SiO₂/largely crystalline HfO₂ with an oxide layer of 75% Ga and 25% Mo", "family": "dipole layers between amorphous silica and largely crystalline hafnia", "design": {"dopant": "Mo", "codopant": "Ga", "share": 75}, "added_cations_1e14_per_cm2": {"Ga": 5.44, "Mo": 1.81}, "method": "Learned potentials made this structure. NEP89 quenched the two films, and PET-MAD relaxed them, and then, with every mass set to 25 u, melted the middle of the stack at 5000 K, held it at 3200 K for 4.5 ps, cooled it to 1400 K in 9 ps and then to 100 K, and relaxed it. r²SCAN at 500 eV (PAW, Γ point, dipole correction) then relaxed it for up to 12 steps, towards 0.12 eV/Å. Atoms tagged 0 stayed where the potentials put them, and those tagged 2 moved as one body. The undoped stacks' and crystalline oxides' values were calculated beforehand in the DFT code, with the same PAW files. A threshold shift is the vacuum step of a blank, which is the same stack with a layer of HfO₂, less this stack's.", "check_against_measurements": "This method missed its check: for six elements, differences between mean shifts were 0.32 V off, where 0.25 was allowed and predicting no change gives 0.44. That supports a large change's direction, and not its size. The other quantities are unchecked. No measured shift was compared for Ga. No measured shift was compared for Mo.", "limits": "There is no silicon channel, gate metal or fixed charge, and the layer was put at the interface by hand. The potentials have no explicit long-range electrostatics. PET-MAD's energies favour large dipoles more than r²SCAN's do, so it probably exaggerates differences between layers. The slab's free faces can set its gap. The melt's height is fixed by an assumed volume for each oxide, which the added thickness mostly repeats.", "note": "This is one small glass. Its step scatters from glass to glass by 0.6 to 1.2 V, depending on the layer, so only the mean of many is a prediction. A state's shares are as the DFT code divides it among the atoms, and another division would give other shares.", "zero_of_the_shifts": "The blank only adds HfO₂ to HfO₂, which should shift nothing, yet its vacuum step lies 0.26 ± 0.05 V from that of the stack with no layer, for an unknown cause. So the zero of these shifts is unsure by about that much, and those from the blank were mostly more negative than the measured ones.", "threshold_shift_of_all_cells_V": {"mean": 0.204, "standard_error": 0.068, "cells": 126, "mean_from_the_stack_with_no_layer": 0.467}, "r2SCAN": {"vacuum_step_hafnia_less_silica_eV": -2.746, "slab_gap_eV": 1.653, "highest_filled_state_shares": {"O": 0.95, "Si": 0.04, "Hf": 0.0, "Ga": 0.0, "Mo": 0.0}, "lowest_empty_state_shares": {"O": 0.4, "Si": 0.0, "Hf": 0.04, "Ga": 0.02, "Mo": 0.54}, "threshold_shift_V": 1.138, "largest_force_left_eV_per_angstrom": 0.087, "dopants": {"Ga": {"effective_coordination_number": 4.25, "oxygen_bond_angstrom": 1.898, "share_of_its_oxygens_on_Si": 0.35, "share_of_its_oxygens_on_Hf": 0.45}, "Mo": {"effective_coordination_number": 4.08, "oxygen_bond_angstrom": 1.79, "share_of_its_oxygens_on_Si": 0.0, "share_of_its_oxygens_on_Hf": 0.44}}, "Si_O_Si_bridges": 45, "oxygens_on_one_Si": 7, "O_O_bonds": 0}, "structure_from_the_learned_potentials": {"cell_angstrom": [10.5, 10.5, 29.0], "elements": "O O O Si O Si O Si O O O Si Si O Si O Si O O Si O O O Si Si O O O Si Si O Si O Si O Si O Si O Si O O Si O Si O O O O Si O O O O O O O O O O Si O Si O Si O O O O O Si O Hf Hf O Hf O O O O O O Hf O Hf Hf O Hf O Hf O O O O O Hf Hf Hf O O Hf O Hf O O O O Hf Hf O O O Hf O O O Hf O O Hf O O O Hf O O O O O O Hf O Hf O O O Hf O O Hf O O Hf O O O O Ga O Mo O O Ga Ga Ga O O Ga O Mo O Ga O O O O O", "tags": "11101001101000111110100100000011100101010110010010110101001111001000111022211212212212111122111211121212112121212212112221222121211121221212122111111111111111111111111", "positions_angstrom": [[2.171, 6.279, 9.89], [4.036, 1.809, 12.151], [4.485, 0.352, 9.817], [3.048, 6.274, 8.434], [5.656, 5.673, 9.796], [3.704, 4.766, 5.969], [3.866, 1.414, 7.48], [4.615, 0.291, 11.432], [9.993, 7.215, 10.358], [5.513, 8.206, 5.354], [6.242, 5.171, 12.105], [8.765, 9.824, 6.287], [5.03, 0.634, 8.296], [2.208, 0.648, 5.53], [1.152, 7.448, 10.527], [6.138, 0.014, 11.837], [5.82, 7.065, 9.05], [8.349, 8.911, 11.653], [8.47, 1.506, 9.791], [8.962, 6.721, 6.478], [4.95, 5.031, 14.325], [8.94, 5.704, 7.758], [10.147, 10.12, 5.443], [3.865, 4.577, 15.403], [7.987, 1.631, 8.274], [7.657, 6.452, 5.508], [0.04, 3.918, 8.915], [5.44, 9.821, 7.405], [5.764, 9.775, 5.798], [8.961, 4.293, 8.554], [3.586, 9.874, 12.231], [7.601, 10.086, 12.463], [0.75, 1.144, 9.385], [3.611, 1.467, 5.879], [2.461, 5.691, 5.366], [4.825, 5.511, 12.763], [8.666, 0.412, 7.477], [8.587, 2.131, 11.288], [1.766, 6.825, 7.613], [0.554, 10.025, 9.08], [6.324, 6.992, 7.552], [7.87, 4.513, 9.722], [3.7, 3.264, 11.157], [6.371, 1.542, 8.346], [6.106, 6.777, 5.946], [8.531, 0.912, 12.374], [8.414, 3.063, 7.624], [5.112, 5.533, 5.543], [1.459, 8.966, 9.931], [1.471, 6.856, 6.004], [7.208, 7.868, 9.66], [9.525, 9.498, 9.375], [4.819, 0.511, 5.202], [1.576, 5.8, 18.229], [8.879, 8.308, 6.883], [3.628, 4.503, 12.189], [3.632, 4.993, 7.59], [3.628, 3.132, 5.557], [1.531, 7.557, 12.105], [10.14, 2.721, 11.218], [8.735, 8.312, 10.198], [4.436, 7.055, 12.7], [1.202, 9.896, 5.949], [1.726, 8.403, 5.469], [6.492, 4.346, 10.678], [1.096, 9.805, 7.553], [4.09, 7.516, 8.633], [7.354, 10.024, 5.47], [7.324, 3.078, 11.552], [2.248, 3.038, 10.426], [0.67, 2.706, 9.953], [10.402, 6.494, 5.736], [4.1, 9.406, 23.364], [9.357, 9.401, 23.376], [5.247, 0.653, 23.798], [6.025, 7.726, 18.13], [4.247, 0.85, 20.148], [0.32, 2.401, 21.979], [0.163, 7.381, 16.145], [5.572, 5.904, 21.978], [5.243, 4.155, 23.793], [1.94, 7.693, 20.007], [4.096, 5.902, 23.363], [8.103, 2.401, 21.793], [5.554, 0.443, 18.714], [1.438, 0.653, 22.261], [1.83, 2.705, 17.888], [0.574, 7.627, 18.218], [9.8, 9.393, 17.924], [8.349, 5.899, 19.668], [0.323, 9.402, 21.98], [8.098, 5.904, 21.792], [7.984, 0.403, 16.346], [0.567, 5.68, 13.902], [6.932, 4.232, 20.139], [1.432, 7.651, 22.257], [2.838, 2.233, 19.639], [3.369, 9.772, 16.098], [4.077, 3.926, 19.612], [2.806, 0.657, 23.736], [2.907, 9.579, 19.557], [10.5, 7.647, 23.791], [5.627, 4.35, 18.407], [5.242, 7.653, 23.794], [6.405, 2.365, 18.359], [1.634, 0.634, 20.089], [8.061, 0.653, 23.754], [2.952, 5.726, 19.677], [4.097, 2.402, 23.365], [7.059, 9.558, 18.355], [2.846, 5.899, 21.774], [2.389, 0.78, 15.075], [1.434, 4.151, 22.258], [2.851, 9.413, 21.776], [5.175, 8.883, 16.55], [5.578, 9.406, 21.984], [8.068, 2.453, 19.651], [7.445, 7.895, 16.437], [2.803, 4.154, 23.732], [9.354, 2.398, 23.375], [0.318, 5.9, 21.975], [7.058, 7.609, 20.053], [8.057, 7.653, 23.749], [6.688, 4.153, 22.275], [10.5, 4.15, 23.793], [4.917, 0.308, 15.0], [2.85, 2.4, 21.775], [7.023, 5.841, 18.094], [2.804, 7.655, 23.726], [6.958, 0.688, 20.242], [8.461, 9.34, 19.741], [9.59, 5.902, 17.904], [9.352, 5.899, 23.374], [2.727, 5.66, 15.679], [8.056, 4.152, 23.749], [8.107, 9.41, 21.793], [0.322, 4.119, 18.313], [0.004, 0.65, 23.796], [4.747, 8.974, 19.207], [6.692, 0.654, 22.278], [2.601, 8.386, 14.659], [5.577, 2.403, 21.985], [6.687, 7.654, 22.276], [1.592, 4.04, 20.083], [5.082, 3.36, 10.341], [4.575, 6.295, 18.681], [4.676, 4.166, 16.733], [3.074, 8.221, 12.756], [0.249, 0.972, 16.31], [10.018, 4.465, 14.671], [2.148, 8.878, 17.691], [9.634, 7.629, 19.758], [3.84, 1.497, 14.079], [1.798, 2.247, 16.08], [8.848, 6.786, 16.335], [9.258, 0.725, 19.363], [0.482, 3.757, 16.079], [1.577, 6.891, 15.01], [9.433, 4.116, 19.788], [9.402, 0.662, 17.345], [9.604, 3.184, 13.684], [6.652, 9.507, 15.517], [3.151, 3.123, 14.926], [7.424, 9.499, 13.945], [8.546, 5.306, 15.264], [3.635, 0.546, 17.782], [9.258, 2.539, 17.823]]}, "structure_after_r2SCAN": {"cell_angstrom": [10.5, 10.5, 29.0], "elements": "O O O Si O Si O Si O O O Si Si O Si O Si O O Si O O O Si Si O O O Si Si O Si O Si O Si O Si O Si O O Si O Si O O O O Si O O O O O O O O O O Si O Si O Si O O O O O Si O Hf Hf O Hf O O O O O O Hf O Hf Hf O Hf O Hf O O O O O Hf Hf Hf O O Hf O Hf O O O O Hf Hf O O O Hf O O O Hf O O Hf O O O Hf O O O O O O Hf O Hf O O O Hf O O Hf O O Hf O O O O Ga O Mo O O Ga Ga Ga O O Ga O Mo O Ga O O O O O", "tags": "11101001101000111110100100000011100101010110010010110101001111001000111022211212212212111122111211121212112121212212112221222121211121221212122111111111111111111111111", "positions_angstrom": [[2.153, 6.277, 9.902], [4.025, 1.876, 12.009], [4.407, 0.34, 9.764], [3.048, 6.274, 8.434], [5.646, 5.676, 9.78], [3.704, 4.766, 5.969], [3.866, 1.414, 7.48], [4.605, 0.348, 11.355], [9.945, 7.164, 10.357], [5.513, 8.206, 5.354], [6.211, 5.109, 12.064], [8.765, 9.824, 6.287], [5.03, 0.634, 8.296], [2.208, 0.648, 5.53], [1.084, 7.394, 10.504], [6.141, 0.057, 11.663], [5.796, 7.069, 9.034], [8.352, 8.889, 11.631], [8.514, 1.495, 9.772], [8.962, 6.721, 6.478], [4.687, 5.232, 14.163], [8.94, 5.704, 7.758], [10.147, 10.12, 5.443], [3.372, 4.802, 14.977], [7.987, 1.631, 8.274], [7.657, 6.452, 5.508], [0.04, 3.918, 8.915], [5.44, 9.821, 7.405], [5.764, 9.775, 5.798], [8.961, 4.293, 8.554], [3.584, 9.955, 12.193], [7.556, 10.091, 12.355], [0.722, 1.105, 9.411], [3.611, 1.467, 5.879], [2.461, 5.691, 5.366], [4.765, 5.578, 12.566], [8.666, 0.412, 7.477], [8.568, 2.132, 11.269], [1.766, 6.825, 7.613], [0.538, 9.996, 9.073], [6.324, 6.992, 7.552], [7.887, 4.526, 9.733], [3.677, 3.294, 10.991], [6.371, 1.542, 8.346], [6.106, 6.777, 5.946], [8.521, 0.886, 12.326], [8.414, 3.063, 7.624], [5.112, 5.533, 5.543], [1.417, 8.928, 9.98], [1.471, 6.856, 6.004], [7.164, 7.882, 9.663], [9.514, 9.447, 9.348], [4.819, 0.511, 5.202], [1.152, 6.036, 17.696], [8.879, 8.308, 6.883], [3.585, 4.563, 11.98], [3.632, 4.993, 7.59], [3.628, 3.132, 5.557], [1.466, 7.499, 12.146], [10.13, 2.729, 11.22], [8.699, 8.285, 10.167], [4.437, 7.134, 12.35], [1.202, 9.896, 5.949], [1.726, 8.403, 5.469], [6.464, 4.314, 10.605], [1.096, 9.805, 7.553], [4.09, 7.516, 8.633], [7.354, 10.024, 5.47], [7.222, 2.99, 11.433], [2.218, 3.025, 10.329], [0.637, 2.685, 9.924], [10.402, 6.494, 5.736], [3.644, 9.658, 22.876], [8.901, 9.653, 22.888], [4.791, 0.905, 23.31], [5.554, 7.927, 17.699], [3.802, 1.091, 19.742], [-0.136, 2.653, 21.492], [-0.264, 7.565, 15.532], [5.116, 6.157, 21.491], [4.787, 4.408, 23.306], [1.464, 7.922, 19.524], [3.64, 6.154, 22.876], [7.647, 2.653, 21.306], [5.084, 0.702, 18.275], [0.982, 0.905, 21.774], [1.372, 2.926, 17.41], [0.119, 7.841, 17.652], [9.363, 9.652, 17.416], [7.906, 6.14, 19.163], [-0.133, 9.655, 21.493], [7.642, 6.157, 21.305], [7.555, 0.715, 15.931], [-0.132, 5.742, 13.293], [6.477, 4.466, 19.677], [0.977, 7.904, 21.77], [2.403, 2.462, 19.145], [2.921, 9.884, 15.737], [3.62, 4.169, 19.222], [2.351, 0.91, 23.249], [2.45, 9.826, 19.113], [10.044, 7.899, 23.304], [5.13, 4.582, 17.973], [4.786, 7.905, 23.307], [5.932, 2.626, 17.883], [1.176, 0.892, 19.627], [7.605, 0.905, 23.267], [2.468, 5.961, 19.197], [3.641, 2.654, 22.878], [6.563, 9.826, 17.865], [2.39, 6.152, 21.287], [2.098, 0.944, 14.692], [0.978, 4.403, 21.771], [2.396, 9.666, 21.289], [4.672, 8.915, 16.102], [5.122, 9.658, 21.497], [7.619, 2.707, 19.148], [7.041, 8.118, 16.127], [2.347, 4.406, 23.245], [8.899, 2.651, 22.888], [-0.138, 6.152, 21.488], [6.619, 7.868, 19.578], [7.601, 7.906, 23.262], [6.232, 4.406, 21.788], [10.044, 4.402, 23.306], [4.684, 0.537, 14.88], [2.394, 2.653, 21.288], [6.542, 6.033, 17.65], [2.348, 7.907, 23.239], [6.513, 0.947, 19.76], [8.003, 9.59, 19.221], [9.148, 6.142, 17.394], [8.896, 6.151, 22.887], [2.173, 5.835, 14.895], [7.601, 4.404, 23.262], [7.651, 9.663, 21.306], [-0.118, 4.364, 17.802], [-0.452, 0.902, 23.309], [4.284, 9.226, 18.758], [6.236, 0.906, 21.791], [2.307, 8.527, 14.354], [5.121, 2.655, 21.498], [6.231, 7.906, 21.788], [1.12, 4.289, 19.588], [5.054, 3.365, 10.184], [4.119, 6.54, 18.296], [3.931, 4.464, 16.452], [3.095, 8.284, 12.625], [-0.17, 1.251, 15.763], [9.433, 4.598, 14.256], [1.682, 9.125, 17.239], [9.179, 7.876, 19.222], [3.63, 1.67, 13.871], [1.383, 2.448, 15.6], [8.419, 7.039, 15.789], [8.807, 0.973, 18.873], [0.052, 3.995, 15.607], [1.047, 7.072, 14.14], [8.977, 4.372, 19.292], [9.01, 0.932, 16.85], [8.914, 3.239, 13.429], [6.205, 9.735, 15.226], [2.801, 3.286, 14.509], [7.222, 9.511, 13.805], [8.006, 5.481, 14.903], [3.143, 0.788, 17.426], [8.821, 2.796, 17.349]]}, "run_times": ["melt and quench of 2 cells with the learned potential PET-MAD, 64 runs (167 atoms): 2,276 to 6,122 s each on 4 vCPUs (AMD EPYC, Intel Xeon).", "r²SCAN relaxation, 128 runs (167 atoms): 87 to 890 s each on 16 vCPUs (AMD EPYC, Intel Xeon).", "HSE06 single point, 4 runs (167 atoms): 673 to 1,024 s each on 16 vCPUs (AMD EPYC, Intel Xeon)."]}